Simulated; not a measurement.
{"step": "SiCl3CH3* → SiCl2CH3* + Cl*", "face": "Mo₃Si(110)", "about": "Part of a network of reactions for the thermal atomic layer deposition of Mo3Si on itself. The slab was cut from the crystal at rev-vdW-DF2's lattice (a = 4.891 Å), and is 6.7 Å thick, with its lowest 44% of atoms held and Si outermost. In rev-vdW-DF2 it had the lowest surface energy of 15 endings of 5 low-index faces that aren't polar, each in its smallest cell, at chemical potentials midway between those of the film's equilibria with its two neighbouring solids. In rev-vdW-DF2's tests of this slab with Cl, CO and an adatom, a finer k-mesh than the energies' moved an energy of adsorption by up to 0.008 eV (0.5%), a wider cell (where the site was the same) by 0.005 eV (0.3%), and more held layers by 0.05 eV (3.1%), where the percentages are of those energies' mean size.", "method": "Plane-wave PAW DFT in our DFT code. rev-vdW-DF2 made the structures and vibrations, from starts that learned potentials proposed, and r²SCAN+rVV10, optB88-vdW and RPBE are single points on those structures. optB88-vdW is close kin to rev-vdW-DF2, so their agreement shows little, and RPBE has no dispersion, so it binds large fragments too weakly. A star marks what is adsorbed. Each fragment is alone in its cell on a clean face, where a film that grows is crowded and rough. Energies are electronic, with no zero-point energy unless they say so. The slab is Mo48Si24, with its lowest 32 atoms held, in a cell of 1.35 nm² by 25 Å, with a dipole correction. Its k-mesh is 2×2 shifted for structures and 3×3 shifted for energies, which are extrapolated from a Gaussian smearing of 0.2 eV. Each energy had a search for lower electronic states. rev-vdW-DF2's also tested for a magnet, and the other methods have spin only where it found one. Wavenumbers are with the slab held still, so by the reduced mass the stretch of a bond to one of its atoms is too low, by up to about half where that atom is much the lighter. Reactants and products are each at their lowest found, and apart, from runs that aren't among those timed here. For a metal complex that any cycle doses, a whole silane, H2, O2, O3 and N2O, that is only among the forms in which it lands from the gas. Free molecules and solids were relaxed in rev-vdW-DF2 too, in cells and meshes of their own, and each method has one cutoff for them and the slab. Atoms count as bonded within 1.22 times the sum of their covalent radii plus 0.1 Å, and hollows of different stacking aren't told apart.", "search": "The learned potential PET-MAD began 18 scans and 40 guesses with the bonds half made, and refined the lowest, which it also tried at 24 other places. Another learned potential climbed from 32 copies of the lowest tops. DFT tried 4 of the lowest paths, and a lower one may exist. Moves between sites and conformers are taken to be faster than the step. One calculator jumped between all these structures, which is the likely cause of any warning on its trajectory's energy.", "known_errors": ["Against 15 barriers of small molecules on Ru, Rh, Ir and NiAl, derived from measurements (three are those of functionals that match molecular beams, one of them RPBE), the mean absolute error was 0.41 eV (46% of the mean size) in rev-vdW-DF2, 0.50 (55%) in r²SCAN+rVV10, 0.35 (39%) in optB88-vdW and 0.16 (18%) in RPBE. On average rev-vdW-DF2 put the 7 from the gas 0.56 eV (77%) too low, the 5 splittings on the surface 0.29 eV (31%) too low and the 3 recombinations 0.28 eV (22%) too high. In rev-vdW-DF2, 29 differences between them of over 0.2 eV (0.87 on average) were 58% off, and 86% had the right sign. So rev-vdW-DF2 missed our pass mark (0.2 eV and 25%, with differences under 50% off and 85% right in sign). RPBE met it. Trends between faces are barely tested. No measured case had a halogen, a precursor or a large ligand, or was on Mo or a silicide.", "A random 162 steps were searched again on PET-MAD alone, about three times as hard and from another seed. In rev-vdW-DF2 its top was over 0.1 eV lower (about 14% of a typical barrier) in 24, and that much higher in 11. Only 10 of the lower ones were converged saddles that lead to the products, and those were at most 0.5 eV lower.", "As a test of the program alone, VASP made r²SCAN+rVV10 single points on the same structures for 1099 steps of smaller fragments without spin. Its barriers differed from our DFT code's by a mean 0.004 eV (0.6% of their mean size), and by at most 0.03."], "outcome": "The top is a saddle that was converged on DFT's forces, with a negative curvature along its mode. DFT relaxations from its two sides gave the structures before and after it. Those could stop at 0.05 eV/Å, so either may be a shelf and no true minimum.", "top_above_the_reactants_eV": {"rev-vdW-DF2": 0.33, "r²SCAN+rVV10": 0.42, "optB88-vdW": 0.4, "RPBE": 0.71, "range": "0.38 eV, 82% of their mean size (0.09 eV without RPBE)"}, "top_above_the_free_molecule_eV": {"rev-vdW-DF2": -0.15, "r²SCAN+rVV10": -0.09, "optB88-vdW": -0.18, "RPBE": 1.03, "range": "1.21 eV, 334% of their mean size (0.09 eV without RPBE)", "signs": "differ, but only by RPBE's"}, "reaction_energy_eV": {"rev-vdW-DF2": -0.89, "r²SCAN+rVV10": -0.73, "optB88-vdW": -0.82, "RPBE": -0.51, "range": "0.38 eV, 52% of their mean size (0.16 eV without RPBE)", "signs": "agree"}, "rates": {"about": "By transition-state theory, at kT/h over the highest in free energy of the top and the two sides, with no tunnelling, diffusion or count of equivalent paths. Where two fragments meet, a constant is per site, and is to be multiplied by both coverages. The adsorbate's atoms vibrate harmonically on a rigid slab, with imaginary modes and those under 50 cm⁻¹ raised to that, which understates the entropy of what is loosely bound.", "°C": [200, 300, 400], "forward": {"rev-vdW-DF2_zero_point_change_to_the_top_eV": -0.03, "rev-vdW-DF2_prefactor_over_the_top_at_300_°C_per_s": "4.2e+11", "log10_rate_constant_per_s": {"rev-vdW-DF2": [8.4, 9.0, 9.4], "r²SCAN+rVV10": [7.4, 8.1, 8.7], "optB88-vdW": [7.6, 8.3, 8.8], "RPBE": [4.4, 5.7, 6.6], "range": [4.0, 3.3, 2.8], "range_without_RPBE": [1.0, 0.9, 0.7]}}, "backward": {"rev-vdW-DF2_zero_point_change_to_the_top_eV": 0.0, "rev-vdW-DF2_prefactor_over_the_top_at_300_°C_per_s": "1.6e+12", "log10_rate_constant_per_s": {"rev-vdW-DF2": [-0.8, 1.5, 3.1], "r²SCAN+rVV10": [-0.1, 2.0, 3.5], "optB88-vdW": [-0.8, 1.4, 3.0], "RPBE": [-0.8, 1.5, 3.1], "range": [0.7, 0.6, 0.5], "range_without_RPBE": [0.7, 0.6, 0.5]}}, "from_the_gas": {"about": "Of an ideal gas that is trapped at every collision, and then either leaves or takes this step, on 15 sites a nm².", "collisions_per_site_and_s_at_10_Pa": [6600.0, 6000.0, 5500.0], "log10_chance_per_collision": {"rev-vdW-DF2": [-3.2, -3.3, -3.4], "r²SCAN+rVV10": [-3.9, -3.9, -3.8], "optB88-vdW": [-3.0, -3.1, -3.2], "RPBE": [-15.8, -13.7, -12.2], "range": [12.8, 10.6, 9.0], "range_without_RPBE": [0.9, 0.8, 0.6]}}}, "in_rev-vdW-DF2": {"apart": {"SiCl3CH3*": "no bond to the slab", "SiCl2CH3*": "Si to 1 Mo; Cl to 1 Mo", "Cl*": "Cl to 1 Mo and 1 Si"}, "along_the_path": {"before": {"eV_against_the_top_on_the_structures_mesh": -0.3, "parting_Si5–Cl7_Å": 2.08, "bonded": "no bond to the slab"}, "top": {"eV_against_the_top_on_the_structures_mesh": 0.0, "parting_Si5–Cl7_Å": 2.24, "bonded": "Si to 1 Si; Cl to 1 Mo (×2)"}, "after": {"eV_against_the_top_on_the_structures_mesh": -0.49, "parting_Si5–Cl7_Å": 3.31, "bonded": "Si to 1 Si; Cl to 1 Mo (×2)"}}, "at_the_top": {"bonds_to_the_slab_Å": {"Si5–Si(s)": [2.69], "Cl7–Mo(s)": [2.59], "Cl8–Mo(s)": [2.67]}, "own_bonds_Å": {"C1–H2": 1.1, "C1–H3": 1.1, "C1–H4": 1.1, "C1–Si5": 1.89, "Si5–Cl6": 2.12, "Si5–Cl7": 2.24, "Si5–Cl8": 2.16}, "bader_charge_e": -0.31, "bader_charges_e": {"C1": -0.69, "H2": 0.05, "H3": 0.02, "H4": 0.04, "Si5": 2.37, "Cl6": -0.73, "Cl7": -0.67, "Cl8": -0.7}, "work_function_eV": {"clean": 4.7, "with_it": 4.93}, "d_band_centre_of_the_bonded_atoms_when_clean_eV": -0.28, "largest_move_of_a_slab_atom_Å": 0.13, "wavenumbers_cm-1": "54i 47 62 73 84 113 143 153 168 214 241 244 302 398 433 660 754 790 1209 1365 1389 2910 2991 3034", "structure_Å": "C1 0.00 0.00 2.95; H2 0.21 -0.18 4.02; H3 0.43 -0.80 2.33; H4 0.46 0.95 2.63; Si5 -1.86 0.06 2.62; Cl6 -2.54 0.18 4.62; Cl7 -3.35 1.61 2.03; Cl8 -2.78 -1.85 2.19; Si(s) -1.24 0.38 0.02; Mo(s) -3.63 1.30 -0.53; Mo(s) -2.81 -1.80 -0.48"}}, "notes": ["SiCl3CH3* is taken as it lands from the gas, with no full bond from its Si to the slab. A form with one may be much lower, and may be the one in which it lands on another face.", "In RPBE the reactant lies above the free molecule at this structure, so that method's rates here mean little."], "run_times": ["a search for a fragment's poses with the learned potential PET-MAD (80 atoms): 650 s on 16 vCPUs (AMD EPYC).", "a search for a step's saddles with the learned potential PET-MAD (80 atoms): 1,226 s on 16 vCPUs (AMD EPYC).", "rev-vdW-DF2 search for a saddle and its ends in our DFT code, with the learned potential PET-MAD choosing the steps, 2 runs (80 atoms): 875 to 1,094 s each on 16 vCPUs (AMD EPYC).", "rev-vdW-DF2 relaxation of a slab in our DFT code (72 atoms): 31 s on 16 vCPUs (AMD EPYC).", "rev-vdW-DF2 single point on a slab in our DFT code, with a search for lower electronic states, 3 runs (72 to 80 atoms): 15 to 445 s each on 16 vCPUs (AMD EPYC).", "r²SCAN+rVV10 single point on a slab in our DFT code, with a search for lower electronic states, 2 runs (72 to 80 atoms): 108 to 278 s each on 16 vCPUs (AMD EPYC).", "optB88-vdW single point on a slab in our DFT code, with a search for lower electronic states, 2 runs (72 to 80 atoms): 43 to 88 s each on 16 vCPUs (AMD EPYC).", "RPBE single point on a slab in our DFT code, with a search for lower electronic states, 2 runs (72 to 80 atoms): 35 to 71 s each on 16 vCPUs (AMD EPYC).", "searches for saddles and their ends with a learned potential, and not DFT (80 atoms): 20 s on one shared H100.", "rev-vdW-DF2 force constants of an adsorbate by finite differences in our DFT code, 2 runs (80 atoms): 526 to 544 s each on 16 vCPUs (AMD EPYC)."]}